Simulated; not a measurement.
{"formula": "Ge7Si9", "space_group": "Pm", "property": "band gap", "method": {"name": "HSE06, without phonons or spin–orbit coupling, but for the values that name the coupling", "program": "dft", "known_error": "In our tests on 27 semiconductors to which it gave under 1 eV, HSE06 missed the measured gap by 0.2 eV on average."}, "notes": ["HSE06's band edges were sought on its k-mesh, at points where the ground state's bands lie at or near their edges, and where its own levels pointed to a narrower gap. So a place that symmetry doesn't fix is usually taken from those bands, and is only rough.", "Coordinates of k are in the reciprocal axes of the conventional cell."], "structure": {"cell": {"a": 5.534, "b": 3.914, "c": 31.312, "beta": 89.98}, "sites": [["Ge", "1a", 0, 0, 0], ["Ge", "1a", -0.0007, 0, 0.2492], ["Ge", "1a", -0.0011, 0, 0.5006], ["Ge", "1a", -0.0005, 0, 0.7494], ["Ge", "1a", 0.7393, 0, 0.3125], ["Ge", "1a", 0.7395, 0, 0.5642], ["Ge", "1a", 0.751, 0, 0.0647], ["Ge", "1a", 0.7498, 0, 0.814], ["Ge", "1a", 0.9892, 0, 0.3768], ["Ge", "1b", 0.2397, 0.5, 0.8778], ["Ge", "1b", 0.24, 0.5, 0.6261], ["Ge", "1b", 0.2502, 0.5, 0.3763], ["Ge", "1b", 0.489, 0.5, 0.0646], ["Ge", "1b", 0.4895, 0.5, 0.813], ["Si", "1a", 0.7399, 0, 0.4392], ["Si", "1a", 0.7406, 0, 0.9384], ["Si", "1a", 0.7417, 0, 0.1875], ["Si", "1a", 0.7403, 0, 0.6878], ["Si", "1a", 0.9883, 0, 0.6268], ["Si", "1a", 0.9896, 0, 0.8776], ["Si", "1a", 0.9987, 0, 0.1275], ["Si", "1b", 0.2414, 0.5, 0.1279], ["Si", "1b", 0.2506, 0.5, 0.0006], ["Si", "1b", 0.2496, 0.5, 0.7493], ["Si", "1b", 0.2508, 0.5, 0.25], ["Si", "1b", 0.25, 0.5, 0.5007], ["Si", "1b", 0.4897, 0.5, 0.3122], ["Si", "1b", 0.4886, 0.5, 0.563], ["Si", "1b", 0.4982, 0.5, 0.1883], ["Si", "1b", 0.4989, 0.5, 0.4394], ["Si", "1b", 0.4983, 0.5, 0.6882], ["Si", "1b", 0.4992, 0.5, 0.9395]], "relaxed_in": "r²SCAN", "starting_structure": "a calculated one from the Open Quantum Materials Database"}, "values": {"band_gap_eV": 0.98, "gap_type": "indirect", "valence_top_at": "Γ", "conduction_bottom_at": "near k = (0, 0.44, 0.5)", "least_direct_gap_eV": 1.15, "least_direct_gap_at": "near k = (0.04, 0, 0)", "band_gap_with_spin_orbit_eV": 0.94}, "ground_state": {"method": "r²SCAN", "program": "dft", "energy_above_hull_meV_per_atom": 8, "band_gap_eV": 0.66, "magnetic_order": "none"}, "notes_on_the_results": {"notes": ["The gap with spin–orbit coupling is HSE06's, less the 0.04 eV that the coupling takes from the gap in r²SCAN on this structure."]}, "run_times": {"this_property": ["HSE06 single point with band energies (32 atoms, 18 k-points, bands at 9 k-points): 60 s on 32 vCPUs (AMD EPYC).", "r²SCAN+SOC single point with band energies (32 atoms, 35 k-points, with a search for the band edges over many further k-points): 3.8 min on 16 vCPUs (AMD EPYC).", "Together these used 93 vCPU-minutes.", "Of these, the runs added for a study of the band edges with spin–orbit coupling (methods run: r²SCAN+SOC) used 61 vCPU-minutes.", "A calculation may also rest on runs that weren't added for it."]}}